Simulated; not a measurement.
{"formula": "TlCuBr5", "space_group": "C2/c", "property": "magnetic ground state among collinear orders", "method": {"name": "r²SCAN+U+rVV10 (U = 3 eV on Cu)", "program": "dft", "known_error": "It can choose the wrong order, or give one to a crystal that really has none, and on three antiferromagnets of divalent Cu in our tests, r²SCAN with a U made the strongest coupling 1.3 to 1.9 times the measured one. Its competing phases and elements may have used any of our builds. Put on one zero, their energies agreed within 0.13 meV per atom in nine of ten, but about one magnetic run in fifty ended in another state."}, "notes": ["The moments are spins alone, and a site's is that within a sphere whose radius is about 0.4 of its atom's shortest bond.", "A label such as Br2 counts that element's sites, in the structure's order.", "The values with spin–orbit coupling rest on a further run, with no atom moved and the spins started along c. All the others leave it out.", "In our tests on five chlorides and bromides, the gap in r²SCAN with a U was up to 1.5 eV too narrow.", "Where Cu is beyond divalent, the gap and the moments can be false: r²SCAN with a U gave both to LaCuO₃, whose films are paramagnetic metals (Wang et al., arXiv:2504.07369, 2025)."], "caution": "Some of these results are doubtful; see the notes after them.", "structure": {"cell": {"a": 11.555, "b": 8.477, "c": 10.197, "beta": 115.92}, "sites": [["Tl", "4e", 0, 0.3512, 0.25], ["Cu", "4a", 0, 0, 0], ["Br", "4e", 0, 0.0231, 0.25], ["Br", "8f", 0.0182, 0.2736, 0.9899], ["Br", "8f", 0.2173, 0.4945, 0.3639]], "relaxed_in": "r²SCAN+U+rVV10 (U = 3 eV on Cu)", "starting_structure": "a calculated one from the Alexandria database"}, "values": {"magnetic_order": "antiferromagnetic", "kind_of_order_is_decided_in_this_method": true, "net_moment_μB_per_formula_unit": 0.0, "site_moments_μB": {"Cu": [0.34, -0.34], "Br2": [0.05, -0.05]}, "with_spin_orbit": {"sizes_of_spin_moments_μB": {"Cu": 0.33}}, "without_it_on_the_same_k_points": {"sizes_of_spin_moments_μB": {"Cu": 0.34}}, "list_of_orders": [{"order": "the ground state's order (spins opposed in all of the Cu–Cu pairs at 5.03 Å, all at 7.21 Å and none at 7.25 Å)", "energy_meV_per_magnetic_atom": -24}, {"order": "spins opposed in all of the Cu–Cu pairs at 5.03 Å, none at 7.21 Å and all at 7.25 Å", "energy_meV_per_magnetic_atom": -24}, {"order": "no moments", "energy_meV_per_magnetic_atom": 0}]}, "ground_state": {"method": "r²SCAN+U+rVV10", "program": "dft", "energy_above_hull_meV_per_atom": 97}, "notes_on_the_results": {"notes": ["By their coarse meshes of k-points, the list's energies can be several meV off.", "The crystal's relaxation moved far from the starting structure.", "The crystal's strongest bonds, judged by their lengths, formed chains before its relaxation, and now form a three-dimensional network.", "Spins are opposed in all of the Cu–Cu pairs at 5.10 Å and in all at 7.17 Å. The spins form alternating (1 0 −1) layers, 4.6 Å apart. The pairs that Br bridges at over 140° are Cu–Br–Cu at 5.10 Å (171°), all opposed.", "This is the lowest state found from 11 collinear starts. The list's distances and energies, per Cu, are from rougher runs with fewer k-points, on the structure relaxed from parallel spins. With the two compared states relaxed and with the full k-points, this state lies 37 meV per Cu below the state without moments.", "The electrons with a U may settle in several states, and this is the lowest that a search found in this cell.", "The ground state's band edges weren't searched for again with spin–orbit coupling, so its gap with that may be too wide."]}}